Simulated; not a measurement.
{"material": "amorphous SiO₂/largely crystalline HfO₂ with an oxide layer of 75% Ge and 25% Ti", "family": "dipole layers between amorphous silica and largely crystalline hafnia", "design": {"dopant": "Ge", "codopant": "Ti", "share": 25}, "added_cations_1e14_per_cm2": {"Ge": 5.44, "Ti": 1.81}, "method": "Learned potentials made this structure. NEP89 quenched the two films, and PET-MAD relaxed them, and then, with every mass set to 25 u, melted the middle of the stack at 5000 K, held it at 3200 K for 4.5 ps, cooled it to 1400 K in 9 ps and then to 100 K, and relaxed it. r²SCAN at 500 eV (PAW, Γ point, dipole correction) then relaxed it for up to 12 steps, towards 0.12 eV/Å. Atoms tagged 0 stayed where the potentials put them, and those tagged 2 moved as one body. The undoped stacks' and crystalline oxides' values were calculated beforehand in the DFT code, with the same PAW files. A threshold shift is the vacuum step of a blank, which is the same stack with a layer of HfO₂, less this stack's.", "check_against_measurements": "This method missed its check: for six elements, differences between mean shifts were 0.32 V off, where 0.25 was allowed and predicting no change gives 0.44. That supports a large change's direction, and not its size. The other quantities are unchecked. No measured shift was compared for Ge. Measured with Ti alone, in other stacks: about +0.25 V for 1 nm of its oxide (Maeng et al., Applied Physics Letters 96, 082905, 2010).", "limits": "There is no silicon channel, gate metal or fixed charge, and the layer was put at the interface by hand. The potentials have no explicit long-range electrostatics. PET-MAD's energies favour large dipoles more than r²SCAN's do, so it probably exaggerates differences between layers. The slab's free faces can set its gap. The melt's height is fixed by an assumed volume for each oxide, which the added thickness mostly repeats.", "note": "This is one small glass. Its step scatters from glass to glass by 0.6 to 1.2 V, depending on the layer, so only the mean of many is a prediction. A state's shares are as the DFT code divides it among the atoms, and another division would give other shares.", "zero_of_the_shifts": "The blank only adds HfO₂ to HfO₂, which should shift nothing, yet its vacuum step lies 0.26 ± 0.05 V from that of the stack with no layer, for an unknown cause. So the zero of these shifts is unsure by about that much, and those from the blank were mostly more negative than the measured ones. This layer's mean shift is negative from the blank and positive from the stack with no layer, so the calculation doesn't show which way it moves a threshold.", "threshold_shift_of_all_cells_V": {"mean": -0.03, "standard_error": 0.064, "cells": 124, "mean_from_the_stack_with_no_layer": 0.237}, "r2SCAN": {"vacuum_step_hafnia_less_silica_eV": -1.221, "slab_gap_eV": 3.068, "highest_filled_state_shares": {"Si": 0.0, "O": 0.95, "Hf": 0.05, "Ti": 0.0, "Ge": 0.0}, "lowest_empty_state_shares": {"Si": 0.0, "O": 0.26, "Hf": 0.02, "Ti": 0.6, "Ge": 0.11}, "threshold_shift_V": -0.323, "largest_force_left_eV_per_angstrom": 0.053, "dopants": {"Ge": {"effective_coordination_number": 4.12, "oxygen_bond_angstrom": 1.773, "share_of_its_oxygens_on_Si": 0.2, "share_of_its_oxygens_on_Hf": 0.45}, "Ti": {"effective_coordination_number": 4.26, "oxygen_bond_angstrom": 1.872, "share_of_its_oxygens_on_Si": 0.1, "share_of_its_oxygens_on_Hf": 0.6}}, "Si_O_Si_bridges": 44, "oxygens_on_one_Si": 8, "O_O_bonds": 0}, "structure_from_the_learned_potentials": {"cell_angstrom": [10.5, 10.5, 29.0], "elements": "Si O Si Si Si O O O O Si O O Si O O O O O Si O O Si O O Si Si O Si O Si O O O O Si O O Si O Si O O O Si Si O Si Si Si O Si O O O Si O O O O O O O O Si O O O O O Si O O Hf O Hf O O O O O O Hf O O O Hf Hf O Hf O O Hf Hf Hf O O Hf O Hf O O Hf Hf Hf O Hf O O O Hf O O Hf Hf Hf O O O O O O Hf O O Hf O O O O O O O O O O Hf O O Hf Hf O O O O O O O Ti Ge Ge O O Ge O O O O O Ge Ti O Ge O O O Ge O O", "tags": "000010011100010000011100110110011101101110000110110000111001101111001000221212122212212122222111211121122122221122122121122111222221111112111111111111111111111111111111", "positions_angstrom": [[8.664, 9.329, 6.222], [10.185, 8.838, 6.161], [7.684, 6.596, 6.075], [7.259, 2.282, 8.501], [8.904, 8.691, 11.085], [2.057, 10.131, 6.143], [5.978, 1.662, 7.708], [2.431, 2.014, 10.528], [5.395, 7.953, 11.679], [2.881, 2.427, 9.035], [9.453, 3.037, 5.228], [3.985, 9.291, 7.618], [4.941, 5.082, 6.248], [10.254, 8.316, 10.32], [10.035, 4.465, 7.478], [1.264, 8.725, 8.207], [8.048, 9.364, 7.742], [1.68, 3.224, 8.275], [7.469, 8.053, 8.542], [3.915, 10.048, 12.432], [3.771, 7.308, 9.692], [2.347, 9.696, 12.324], [6.226, 5.941, 5.732], [8.746, 0.332, 5.612], [5.355, 4.439, 9.178], [4.562, 6.695, 11.001], [8.416, 2.32, 7.386], [7.688, 0.93, 11.391], [4.215, 3.29, 9.324], [5.539, 1.998, 6.162], [4.389, 0.881, 5.891], [1.961, 6.412, 14.724], [2.128, 9.0, 10.859], [7.637, 1.475, 9.862], [3.386, 0.126, 6.933], [0.465, 10.374, 17.954], [0.392, 4.851, 9.935], [2.026, 5.938, 6.096], [8.846, 10.267, 11.476], [5.149, 9.58, 11.495], [6.817, 3.764, 8.994], [6.88, 1.986, 5.239], [7.811, 8.13, 5.474], [4.512, 8.522, 8.92], [0.859, 4.606, 8.392], [10.467, 2.499, 11.157], [1.044, 1.322, 10.969], [1.22, 8.806, 6.586], [0.096, 4.127, 11.375], [5.465, 5.459, 10.433], [9.922, 4.499, 5.849], [8.8, 5.603, 5.453], [1.813, 5.718, 7.697], [5.887, 7.891, 8.401], [2.36, 7.97, 14.93], [9.156, 4.5, 12.065], [6.343, 0.117, 11.765], [4.932, 5.23, 7.852], [3.539, 5.602, 5.63], [0.583, 0.284, 9.791], [1.367, 0.497, 12.338], [0.9, 5.006, 5.332], [4.777, 9.756, 9.938], [0.972, 9.201, 9.724], [7.741, 8.181, 10.11], [8.724, 7.877, 12.488], [4.967, 3.49, 5.938], [1.839, 7.519, 5.843], [1.965, 8.772, 13.583], [8.409, 1.913, 5.815], [7.998, 6.759, 7.69], [3.024, 1.074, 8.176], [6.222, 5.208, 22.246], [7.334, 3.458, 21.955], [4.608, 10.363, 19.551], [10.055, 10.455, 21.758], [4.59, 5.627, 14.809], [7.665, 1.709, 23.769], [9.009, 7.725, 17.664], [4.856, 1.705, 23.721], [10.054, 3.451, 21.754], [3.558, 10.455, 23.344], [4.522, 0.517, 15.121], [2.086, 10.454, 21.952], [7.336, 10.46, 21.956], [1.896, 9.003, 18.229], [0.97, 1.705, 22.235], [8.17, 3.868, 16.868], [0.972, 8.705, 22.237], [2.414, 8.706, 23.767], [2.413, 1.708, 23.76], [8.81, 3.455, 23.342], [0.972, 5.204, 22.236], [4.731, 3.47, 19.682], [2.911, 0.308, 18.536], [6.192, 8.236, 16.443], [6.223, 8.709, 22.244], [6.378, 3.192, 18.42], [2.079, 5.168, 18.562], [7.25, 0.731, 15.974], [4.806, 10.458, 21.761], [4.765, 6.915, 19.644], [2.776, 5.034, 13.515], [8.809, 10.457, 23.344], [7.667, 5.206, 23.772], [1.409, 1.857, 17.984], [10.108, 1.706, 23.714], [4.856, 5.207, 23.72], [2.084, 6.955, 21.954], [6.22, 1.708, 22.245], [8.192, 0.416, 18.774], [0.799, 8.78, 19.993], [3.559, 6.954, 23.346], [3.556, 3.455, 23.344], [7.285, 8.813, 18.453], [10.053, 6.954, 21.754], [4.856, 8.705, 23.717], [3.934, 6.409, 17.625], [2.413, 5.205, 23.766], [5.751, 10.24, 17.87], [2.947, 3.19, 18.712], [8.812, 6.956, 23.345], [7.666, 8.712, 23.771], [0.656, 1.552, 19.966], [7.76, 1.88, 17.466], [0.934, 3.949, 17.317], [4.805, 6.956, 21.761], [10.108, 5.203, 23.71], [4.805, 3.455, 21.762], [2.085, 3.457, 21.949], [10.108, 8.7, 23.713], [1.456, 8.499, 16.194], [3.509, 8.489, 19.391], [8.71, 8.645, 19.925], [6.491, 6.968, 18.589], [9.96, 6.963, 19.617], [0.893, 5.42, 20.085], [7.334, 6.959, 21.961], [7.232, 5.073, 18.318], [9.925, 10.426, 19.699], [3.448, 3.195, 13.96], [0.964, 6.949, 18.057], [5.382, 1.625, 20.131], [5.251, 2.992, 15.946], [8.848, 5.408, 19.277], [9.94, 5.634, 15.983], [7.027, 4.293, 13.911], [10.254, 7.296, 16.423], [5.874, 4.438, 15.194], [3.797, 2.121, 15.289], [6.356, 5.622, 16.442], [7.943, 2.015, 12.558], [8.497, 3.491, 13.347], [1.258, 4.486, 12.416], [9.676, 3.229, 14.624], [3.592, 6.087, 12.11], [6.742, 9.329, 14.137], [6.026, 5.088, 20.082], [4.946, 6.903, 16.211], [5.888, 10.055, 15.778], [3.566, 5.315, 19.91], [8.223, 8.575, 13.97], [9.826, 2.119, 17.189], [9.436, 8.379, 15.101], [2.393, 1.834, 16.235], [9.89, 3.813, 16.331], [3.917, 8.162, 15.379], [5.965, 8.83, 20.094]]}, "structure_after_r2SCAN": {"cell_angstrom": [10.5, 10.5, 29.0], "elements": "Si O Si Si Si O O O O Si O O Si O O O O O Si O O Si O O Si Si O Si O Si O O O O Si O O Si O Si O O O Si Si O Si Si Si O Si O O O Si O O O O O O O O Si O O O O O Si O O Hf O Hf O O O O O O Hf O O O Hf Hf O Hf O O Hf Hf Hf O O Hf O Hf O O Hf Hf Hf O Hf O O O Hf O O Hf Hf Hf O O O O O O Hf O O Hf O O O O O O O O O O Hf O O Hf Hf O O O O O O O Ti Ge Ge O O Ge O O O O O Ge Ti O Ge O O O Ge O O", "tags": "000010011100010000011100110110011101101110000110110000111001101111001000221212122212212122222111211121122122221122122121122111222221111112111111111111111111111111111111", "positions_angstrom": [[8.664, 9.329, 6.222], [10.185, 8.838, 6.161], [7.684, 6.596, 6.075], [7.259, 2.282, 8.501], [8.895, 8.652, 11.075], [2.057, 10.131, 6.143], [5.978, 1.662, 7.708], [2.406, 2.003, 10.523], [5.312, 7.897, 11.677], [2.874, 2.421, 9.038], [9.453, 3.037, 5.228], [3.985, 9.291, 7.618], [4.941, 5.082, 6.248], [10.234, 8.273, 10.292], [10.035, 4.465, 7.478], [1.264, 8.725, 8.207], [8.048, 9.364, 7.742], [1.68, 3.224, 8.275], [7.469, 8.053, 8.542], [3.874, 10.013, 12.438], [3.746, 7.294, 9.646], [2.304, 9.665, 12.324], [6.226, 5.941, 5.732], [8.746, 0.332, 5.612], [5.349, 4.427, 9.172], [4.494, 6.655, 10.965], [8.416, 2.32, 7.386], [7.655, 0.859, 11.354], [4.212, 3.277, 9.327], [5.539, 1.998, 6.162], [4.389, 0.881, 5.891], [1.88, 6.307, 14.628], [2.098, 8.959, 10.864], [7.607, 1.428, 9.836], [3.386, 0.126, 6.933], [0.273, 10.153, 17.855], [0.366, 4.838, 9.924], [2.026, 5.938, 6.096], [8.84, 10.229, 11.446], [5.104, 9.526, 11.512], [6.818, 3.76, 8.999], [6.88, 1.986, 5.239], [7.811, 8.13, 5.474], [4.512, 8.522, 8.92], [0.859, 4.606, 8.392], [10.414, 2.454, 11.101], [1.02, 1.297, 10.95], [1.22, 8.806, 6.586], [0.02, 4.08, 11.332], [5.44, 5.443, 10.426], [9.922, 4.499, 5.849], [8.8, 5.603, 5.453], [1.813, 5.718, 7.697], [5.887, 7.891, 8.401], [2.264, 7.86, 14.874], [9.066, 4.447, 11.986], [6.334, 0.022, 11.756], [4.932, 5.23, 7.852], [3.539, 5.602, 5.63], [0.572, 0.252, 9.777], [1.334, 0.472, 12.32], [0.9, 5.006, 5.332], [4.737, 9.738, 9.957], [0.956, 9.171, 9.724], [7.718, 8.165, 10.108], [8.702, 7.818, 12.459], [4.967, 3.49, 5.938], [1.839, 7.519, 5.843], [1.898, 8.73, 13.566], [8.409, 1.913, 5.815], [7.998, 6.759, 7.69], [3.024, 1.074, 8.176], [5.972, 4.973, 22.14], [7.083, 3.223, 21.85], [4.403, 10.142, 19.446], [9.804, 10.221, 21.652], [4.51, 5.508, 14.684], [7.414, 1.474, 23.664], [8.845, 7.512, 17.582], [4.605, 1.47, 23.616], [9.804, 3.216, 21.648], [3.307, 10.22, 23.239], [4.36, 0.37, 15.046], [1.835, 10.22, 21.847], [7.085, 10.225, 21.85], [1.713, 8.791, 18.158], [0.72, 1.47, 22.129], [7.988, 3.665, 16.76], [0.722, 8.47, 22.131], [2.163, 8.471, 23.661], [2.162, 1.473, 23.655], [8.559, 3.22, 23.237], [0.721, 4.969, 22.13], [4.519, 3.241, 19.577], [2.714, 0.092, 18.437], [6.103, 8.042, 16.371], [5.972, 8.474, 22.138], [6.196, 2.955, 18.327], [1.868, 4.946, 18.481], [7.073, 0.525, 15.87], [4.556, 10.223, 21.656], [4.58, 6.697, 19.527], [2.707, 4.943, 13.434], [8.559, 10.223, 23.238], [7.416, 4.972, 23.666], [1.214, 1.634, 17.875], [9.857, 1.471, 23.608], [4.606, 4.972, 23.614], [1.834, 6.72, 21.848], [5.969, 1.474, 22.139], [7.999, 0.184, 18.646], [0.587, 8.549, 19.896], [3.308, 6.72, 23.24], [3.305, 3.22, 23.239], [7.103, 8.601, 18.358], [9.802, 6.719, 21.648], [4.605, 8.47, 23.611], [3.809, 6.227, 17.512], [2.162, 4.97, 23.66], [5.54, 10.031, 17.758], [2.725, 2.966, 18.643], [8.561, 6.721, 23.239], [7.415, 8.477, 23.665], [0.44, 1.327, 19.86], [7.582, 1.668, 17.364], [0.735, 3.745, 17.226], [4.554, 6.721, 21.655], [9.857, 4.969, 23.605], [4.554, 3.221, 21.656], [1.834, 3.222, 21.843], [9.857, 8.466, 23.607], [1.334, 8.325, 16.134], [3.311, 8.269, 19.309], [8.506, 8.42, 19.829], [6.334, 6.746, 18.526], [9.759, 6.741, 19.509], [0.677, 5.197, 19.987], [7.084, 6.724, 21.855], [7.04, 4.847, 18.236], [9.726, 10.2, 19.589], [3.307, 3.076, 13.881], [0.786, 6.725, 17.952], [5.168, 1.399, 20.032], [5.136, 2.851, 15.813], [8.672, 5.176, 19.151], [9.761, 5.447, 15.881], [6.945, 4.23, 13.812], [10.096, 7.097, 16.34], [5.774, 4.299, 15.081], [3.661, 1.983, 15.188], [6.219, 5.443, 16.367], [7.858, 1.95, 12.513], [8.414, 3.426, 13.259], [1.154, 4.415, 12.4], [9.572, 3.08, 14.524], [3.482, 6.013, 12.016], [6.568, 9.116, 14.058], [5.81, 4.856, 19.975], [4.839, 6.742, 16.123], [5.7, 9.87, 15.71], [3.368, 5.098, 19.789], [8.09, 8.442, 13.935], [9.641, 1.899, 17.066], [9.302, 8.262, 15.069], [2.271, 1.699, 16.159], [9.712, 3.616, 16.236], [3.823, 8.04, 15.332], [5.758, 8.618, 19.985]]}, "run_times": ["melt and quench of 2 cells with the learned potential PET-MAD, 64 runs (168 atoms): 2,478 to 6,967 s each on 4 vCPUs (AMD EPYC, Intel Xeon).", "r²SCAN relaxation, 127 runs (168 atoms): 91 to 1,007 s each on 16 vCPUs (AMD EPYC, Intel Xeon).", "HSE06 single point, 4 runs (168 atoms): 656 to 1,028 s each on 16 vCPUs (AMD EPYC, Intel Xeon)."]}